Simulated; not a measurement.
{"formula": "MgCoP", "space_group": "Pnma", "property": "Bader charges", "method": {"name": "r²SCAN, with Bader's analysis of the density", "program": "our DFT code", "known_error": "In our tests on over 100 crystals, our DFT code's and VASP's mean charges of an element differed by 0.01 e in the median, and by about 0.3 e at most, in perchlorates, where our DFT code's match a calculation with all the electrons."}, "notes": ["A Bader charge is not an oxidation state: in a salt it's usually smaller, and in an alloy it also counts how the atoms share the space.", "Our own script averages the atoms' charges, and gives any maximum of the density on a bond between two like atoms of a non-metal or metalloid to those atoms.", "Electrons between the atoms, as in an electride, count as an atom's unless the density has a maximum there.", "The remaining notes are on the crystal's structure and ground state.", "r²SCAN puts the magnetic metals Cr, Fe and Co too low in energy beside many of their compounds, so one that has been made can seem unstable, most of all where that element is among its competing phases.", "r²SCAN can give a metal moments that are too large, or that the real one lacks, and can choose the wrong order."], "structure": {"cell": {"a": 6.211, "b": 3.77, "c": 6.654}, "sites": [["Mg", "4c", 0.0074, 0.25, 0.1796], ["Co", "4c", 0.1477, 0.25, 0.5591], ["P", "4c", 0.2904, 0.25, 0.881]], "relaxed_in": "r²SCAN", "starting_structure": "a calculated one from the Open Quantum Materials Database"}, "values": {"mean_charges_e": {"Mg": 1.65, "Co": -0.27, "P": -1.38}, "mean_basin_volumes_Å3": {"Mg": 5.2, "Co": 13.4, "P": 20.3}}, "ground_state": {"method": "r²SCAN", "program": "our DFT code", "energy_above_hull_meV_per_atom": 53, "magnetic_order": "antiferromagnetic"}, "run_times": {"this_property": ["Our DFT code, r²SCAN single point with Bader charges (12 atoms, 600 k-points, spin-polarised): 57 s on 16 vCPUs (AMD EPYC)."]}}